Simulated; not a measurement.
{"material": "amorphous SiO₂/largely crystalline HfO₂ with an oxide layer of 50% P and 50% V, at 10.9×10¹⁴ cations/cm²", "family": "thinner and thicker dipole layers between amorphous silica and largely crystalline hafnia", "design": {"dopant": "P", "codopant": "V", "share": 50, "cations": 12}, "added_cations_1e14_per_cm2": {"P": 5.44, "V": 5.44}, "method": "Learned potentials made this structure. NEP89 quenched the two films, and PET-MAD relaxed them, and then, with every mass set to 25 u, melted the middle of the stack at 5000 K, held it at 3200 K for 4.5 ps, cooled it to 1400 K in 9 ps and then to 100 K, and relaxed it. r²SCAN at 500 eV (PAW, Γ point, dipole correction) then relaxed it for up to 12 steps, towards 0.12 eV/Å. Atoms tagged 0 stayed where the potentials put them, and those tagged 2 moved as one body. The undoped stacks' and crystalline oxides' values were calculated beforehand in the DFT code, with the same PAW files. A threshold shift is the vacuum step of a blank, which is the same stack with a layer of HfO₂, less this stack's. In trials with P alone, at eight cations a cell, no chain of bonds joined the silica to the hafnia in 3 of 16 cells. The shift of such a cell is that of two separate faces with the oxide between them, and not of a bonded gate stack. The blank's layer has as many cations as this one. What HSE06 adds to the blank is taken from a blank with eight. No cell was tested for whether bonds still join the silica to the hafnia.", "check_against_measurements": "At this dose the method failed its check. With La, Al and Y, mean shifts from the blank were 0.37 V off, where predicting no shift gives 0.29, though the three came out in the measured order. From the stack with no layer, which wasn't the check's zero, they were 0.20 V off. The measured values were interpolated or scaled from other doses, and the other elements and quantities are unchecked at this one. No measured shift was compared for P. No measured shift was compared for V.", "limits": "There is no silicon channel, gate metal or fixed charge, and the layer was put at the interface by hand. The potentials have no explicit long-range electrostatics. PET-MAD's energies favour large dipoles more than r²SCAN's do, so it probably exaggerates differences between layers. The slab's free faces can set its gap. The melt's height is fixed by an assumed volume for each oxide, which the added thickness mostly repeats.", "note": "This is one small glass. Its step scatters from glass to glass by 0.6 to 1.2 V, depending on the layer, so only the mean of many is a prediction. A state's shares are as the DFT code divides it among the atoms, and another division would give other shares.", "zero_of_the_shifts": "The blank only adds HfO₂ to HfO₂, which should shift nothing, yet its vacuum step lies 0.41 ± 0.05 V from that of the stack with no layer, for an unknown cause. So the zero of these shifts is unsure by about that much, and those from the blank were mostly more negative than the measured ones.", "r2SCAN": {"vacuum_step_hafnia_less_silica_eV": -2.433, "slab_gap_eV": 1.431, "highest_filled_state_shares": {"O": 0.94, "Si": 0.01, "Hf": 0.0, "V": 0.01, "P": 0.05}, "lowest_empty_state_shares": {"O": 0.25, "Si": 0.0, "Hf": 0.02, "V": 0.71, "P": 0.01}, "threshold_shift_V": 0.489, "largest_force_left_eV_per_angstrom": 0.106, "dopants": {"P": {"effective_coordination_number": 3.9, "oxygen_bond_angstrom": 1.537, "share_of_its_oxygens_on_Si": 0.17, "share_of_its_oxygens_on_Hf": 0.52}, "V": {"effective_coordination_number": 3.67, "oxygen_bond_angstrom": 1.707, "share_of_its_oxygens_on_Si": 0.05, "share_of_its_oxygens_on_Hf": 0.5}}, "Si_O_Si_bridges": 45, "oxygens_on_one_Si": 6, "O_O_bonds": 0}, "structure_from_the_learned_potentials": {"cell_angstrom": [10.5, 10.5, 32.0], "elements": "O O O O O Si Si O O O O O O O Si O O Si O O O Si Si Si Si O O Si O O O Si O Si O O O O O O O Si O O O Si O Si O O Si Si O O Si O Si O O Si Si O O O Si O Si O O Si O Si Hf Hf Hf Hf Hf O O O O Hf O O Hf O Hf Hf Hf O O O O Hf O Hf O O O O O O O O O O O O O O O Hf Hf O Hf O Hf O O O Hf O Hf O O O O Hf O Hf O Hf Hf Hf O O O O O O O O O Hf V O P V O V P P O O O O O O O O O O O P O O O O O O O O O V O O O P P O O O V O O V", "tags": "111011110011111000011110100010110000011011011000010000010010110001100001212121212122212122111222111222212211211212212212111122111111212212212211111111111111111111111111111111111111111111", "positions_angstrom": [[4.546, 7.806, 11.391], [2.186, 7.617, 10.505], [1.959, 4.243, 10.04], [6.349, 4.383, 5.791], [6.159, 6.576, 9.369], [5.163, 6.458, 10.656], [3.416, 3.998, 10.703], [4.11, 5.36, 10.158], [3.03, 7.819, 6.144], [0.044, 4.913, 8.522], [10.23, 0.311, 9.966], [7.529, 3.804, 12.191], [4.149, 2.653, 10.126], [5.908, 5.76, 11.86], [3.08, 8.516, 11.59], [4.617, 9.996, 6.312], [5.6, 1.878, 5.798], [1.66, 4.864, 8.578], [2.139, 3.711, 7.546], [8.021, 8.314, 14.259], [8.368, 9.829, 11.597], [6.583, 4.843, 12.957], [2.445, 8.835, 9.421], [7.954, 4.515, 6.056], [8.236, 8.524, 10.7], [3.749, 8.804, 8.492], [10.024, 2.492, 7.477], [2.183, 3.877, 5.925], [6.703, 2.523, 10.034], [4.959, 3.397, 7.871], [2.421, 8.846, 13.016], [7.986, 2.859, 10.976], [3.728, 3.622, 5.495], [8.817, 10.15, 6.192], [9.662, 0.844, 5.46], [1.021, 2.878, 5.33], [1.15, 9.013, 8.49], [9.82, 6.873, 13.728], [7.129, 8.787, 9.521], [2.187, 6.271, 7.983], [9.085, 3.412, 9.932], [3.802, 4.185, 13.853], [5.723, 0.973, 8.27], [9.599, 8.293, 9.852], [2.915, 9.866, 10.624], [6.803, 7.678, 8.342], [1.872, 5.429, 5.516], [10.202, 9.527, 8.974], [5.679, 7.827, 7.173], [3.15, 5.553, 14.429], [5.149, 3.364, 6.243], [10.038, 2.383, 5.849], [9.385, 9.998, 7.693], [8.171, 4.303, 7.671], [5.798, 0.552, 6.688], [5.432, 4.229, 13.889], [9.48, 3.697, 8.419], [8.848, 3.365, 5.309], [0.289, 10.474, 12.459], [4.233, 8.568, 6.978], [9.602, 0.374, 11.477], [8.848, 1.748, 11.763], [7.244, 10.468, 6.308], [8.555, 5.945, 5.539], [9.135, 7.288, 6.258], [3.332, 3.947, 12.308], [5.385, 2.371, 9.094], [8.223, 7.359, 7.617], [0.26, 7.228, 6.436], [1.817, 6.752, 6.471], [8.934, 8.699, 5.457], [1.35, 9.993, 13.572], [1.016, 1.295, 26.254], [5.165, 4.782, 22.558], [3.611, 3.045, 25.17], [10.216, 8.357, 22.493], [8.859, 6.545, 25.146], [3.986, 2.935, 23.006], [2.494, 4.793, 24.874], [8.643, 8.371, 21.218], [7.739, 4.796, 24.862], [2.574, 2.976, 21.3], [4.982, 3.049, 26.643], [7.424, 10.039, 26.68], [6.276, 1.293, 26.266], [9.276, 10.16, 23.024], [3.612, 6.546, 25.167], [8.082, 2.91, 21.056], [8.857, 10.044, 25.145], [2.168, 3.042, 26.691], [6.209, 6.763, 18.045], [1.797, 2.598, 19.464], [3.1, 6.039, 17.099], [6.276, 4.794, 26.263], [10.226, 3.044, 26.621], [1.02, 4.792, 26.256], [7.202, 1.142, 21.39], [6.49, 3.249, 22.421], [3.745, 10.382, 23.012], [5.021, 1.301, 24.684], [5.021, 8.295, 24.683], [7.425, 6.545, 26.677], [2.166, 6.545, 26.683], [6.143, 9.869, 22.523], [7.74, 8.294, 24.859], [10.268, 1.298, 24.665], [6.353, 6.495, 22.87], [9.178, 2.899, 22.992], [10.269, 8.299, 24.666], [3.103, 8.729, 21.437], [1.211, 2.93, 22.813], [6.278, 8.292, 26.261], [7.78, 6.549, 21.322], [7.424, 3.046, 26.679], [1.02, 8.296, 26.254], [3.777, 6.516, 22.893], [3.609, 10.048, 25.166], [4.98, 10.048, 26.638], [1.307, 4.635, 21.086], [2.165, 10.045, 26.687], [9.781, 8.072, 15.53], [1.0, 6.712, 22.464], [5.511, 1.37, 22.551], [6.189, 7.939, 20.775], [10.227, 6.546, 26.621], [4.98, 6.546, 26.643], [6.138, 5.338, 20.635], [5.152, 8.138, 22.479], [0.538, 9.414, 14.814], [2.464, 6.28, 21.13], [0.147, 0.623, 18.049], [10.436, 4.774, 22.554], [8.857, 3.046, 25.146], [0.052, 1.247, 22.629], [2.493, 1.297, 24.871], [10.268, 4.793, 24.668], [8.322, 6.41, 19.276], [2.495, 8.298, 24.873], [5.019, 4.799, 24.684], [9.895, 1.842, 20.763], [10.224, 10.05, 26.62], [7.74, 1.294, 24.868], [0.549, 9.074, 20.588], [7.248, 9.757, 20.51], [9.184, 10.08, 17.906], [3.934, 6.726, 19.646], [6.18, 3.222, 18.12], [5.264, 5.854, 19.224], [3.088, 8.422, 15.838], [0.214, 2.059, 19.104], [4.608, 0.955, 19.309], [2.529, 9.991, 22.115], [2.041, 0.777, 21.414], [3.375, 0.725, 15.998], [1.306, 9.749, 23.024], [3.297, 2.893, 14.743], [3.75, 4.619, 21.11], [10.229, 8.537, 17.825], [9.909, 3.249, 18.453], [8.363, 7.034, 16.776], [5.47, 10.284, 19.71], [6.744, 3.391, 16.797], [8.724, 10.023, 16.353], [3.512, 1.331, 14.555], [2.156, 0.873, 13.89], [0.86, 6.82, 15.901], [5.016, 4.287, 18.448], [7.109, 3.231, 19.347], [5.009, 9.412, 17.218], [7.527, 5.88, 13.796], [1.257, 6.767, 19.533], [8.081, 7.317, 11.822], [5.367, 1.853, 18.271], [0.983, 8.347, 19.076], [2.385, 8.847, 18.334], [3.344, 0.534, 18.65], [8.901, 4.785, 21.246], [7.738, 7.212, 18.126], [8.36, 7.129, 13.375], [4.414, 1.762, 20.669], [8.258, 0.433, 19.1], [9.089, 6.573, 23.014], [2.562, 6.682, 15.758], [4.708, 0.981, 13.795], [7.714, 8.705, 18.556], [3.492, 9.709, 16.998]]}, "structure_after_r2SCAN": {"cell_angstrom": [10.5, 10.5, 32.0], "elements": "O O O O O Si Si O O O O O O O Si O O Si O O O Si Si Si Si O O Si O O O Si O Si O O O O O O O Si O O O Si O Si O O Si Si O O Si O Si O O Si Si O O O Si O Si O O Si O Si Hf Hf Hf Hf Hf O O O O Hf O O Hf O Hf Hf Hf O O O O Hf O Hf O O O O O O O O O O O O O O O Hf Hf O Hf O Hf O O O Hf O Hf O O O O Hf O Hf O Hf Hf Hf O O O O O O O O O Hf V O P V O V P P O O O O O O O O O O O P O O O O O O O O O V O O O P P O O O V O O V", "tags": "111011110011111000011110100010110000011011011000010000010010110001100001212121212122212122111222111222212211211212212212111122111111212212212211111111111111111111111111111111111111111111", "positions_angstrom": [[4.618, 7.77, 11.341], [2.234, 7.587, 10.48], [1.999, 4.251, 10.042], [6.349, 4.383, 5.791], [6.198, 6.534, 9.351], [5.238, 6.404, 10.657], [3.45, 3.924, 10.681], [4.214, 5.265, 10.203], [3.03, 7.819, 6.144], [0.044, 4.913, 8.522], [10.25, 0.268, 10.015], [7.711, 3.856, 12.086], [4.138, 2.573, 10.084], [5.992, 5.787, 11.909], [3.165, 8.479, 11.53], [4.617, 9.996, 6.312], [5.6, 1.878, 5.798], [1.66, 4.864, 8.578], [2.139, 3.711, 7.546], [8.337, 8.204, 14.208], [8.428, 9.725, 11.641], [6.745, 4.814, 12.903], [2.443, 8.825, 9.408], [7.954, 4.515, 6.056], [8.278, 8.462, 10.689], [3.749, 8.804, 8.492], [10.024, 2.492, 7.477], [2.183, 3.877, 5.925], [6.714, 2.538, 10.029], [4.959, 3.397, 7.871], [2.536, 8.777, 12.973], [8.039, 2.791, 10.94], [3.728, 3.622, 5.495], [8.817, 10.15, 6.192], [9.662, 0.844, 5.46], [1.021, 2.878, 5.33], [1.15, 9.013, 8.49], [10.047, 6.692, 13.562], [7.134, 8.757, 9.553], [2.187, 6.271, 7.983], [9.167, 3.279, 9.911], [4.034, 3.975, 13.78], [5.723, 0.973, 8.27], [9.621, 8.262, 9.814], [2.937, 9.844, 10.613], [6.803, 7.678, 8.342], [1.872, 5.429, 5.516], [10.202, 9.527, 8.974], [5.679, 7.827, 7.173], [3.428, 5.353, 14.377], [5.149, 3.364, 6.243], [10.038, 2.383, 5.849], [9.385, 9.998, 7.693], [8.171, 4.303, 7.671], [5.798, 0.552, 6.688], [5.656, 4.058, 13.806], [9.48, 3.697, 8.419], [8.848, 3.365, 5.309], [0.327, 10.419, 12.519], [4.233, 8.568, 6.978], [9.628, 0.305, 11.526], [8.821, 1.658, 11.784], [7.244, 10.468, 6.308], [8.555, 5.945, 5.539], [9.135, 7.288, 6.258], [3.435, 3.781, 12.289], [5.399, 2.363, 9.079], [8.223, 7.359, 7.617], [0.26, 7.228, 6.436], [1.817, 6.752, 6.471], [8.934, 8.699, 5.457], [1.492, 9.93, 13.525], [1.697, 0.99, 26.091], [5.805, 4.482, 22.39], [4.291, 2.74, 25.006], [10.86, 8.068, 22.33], [9.54, 6.24, 24.983], [4.639, 2.641, 22.837], [3.175, 4.489, 24.711], [9.254, 8.076, 21.091], [8.42, 4.491, 24.698], [3.216, 2.686, 21.107], [5.662, 2.744, 26.48], [8.104, 9.734, 26.516], [6.956, 0.989, 26.102], [9.938, 9.874, 22.867], [4.292, 6.242, 25.003], [8.731, 2.605, 20.9], [9.538, 9.74, 24.982], [2.848, 2.738, 26.527], [6.78, 6.433, 17.956], [2.432, 2.324, 19.292], [3.359, 5.726, 17.057], [6.957, 4.49, 26.1], [10.906, 2.74, 26.458], [1.701, 4.488, 26.093], [7.825, 0.851, 21.238], [7.139, 2.958, 22.265], [4.402, 10.076, 22.842], [5.701, 0.996, 24.521], [5.702, 7.99, 24.519], [8.105, 6.24, 26.514], [2.847, 6.24, 26.52], [6.789, 9.566, 22.377], [8.421, 7.99, 24.695], [10.949, 0.994, 24.501], [6.997, 6.186, 22.722], [9.837, 2.59, 22.832], [10.949, 7.994, 24.503], [3.728, 8.417, 21.286], [1.869, 2.632, 22.647], [6.958, 7.988, 26.098], [8.417, 6.246, 21.175], [8.105, 2.741, 26.516], [1.7, 7.991, 26.091], [4.421, 6.206, 22.726], [4.29, 9.743, 25.002], [5.661, 9.743, 26.474], [1.946, 4.344, 20.924], [2.846, 9.741, 26.524], [10.152, 7.828, 15.365], [1.644, 6.421, 22.308], [6.15, 1.084, 22.378], [6.798, 7.621, 20.643], [10.908, 6.241, 26.457], [5.661, 6.242, 26.479], [6.769, 5.032, 20.468], [5.785, 7.84, 22.327], [0.832, 9.294, 14.829], [3.085, 5.994, 20.955], [0.717, 0.372, 17.889], [11.082, 4.481, 22.391], [9.538, 2.741, 24.983], [0.719, 0.952, 22.455], [3.173, 0.992, 24.708], [10.949, 4.488, 24.505], [8.93, 6.135, 19.136], [3.176, 7.994, 24.71], [5.699, 4.495, 24.52], [10.55, 1.565, 20.592], [10.905, 9.746, 26.456], [8.42, 0.99, 24.705], [1.143, 8.861, 20.481], [7.844, 9.449, 20.386], [9.734, 9.828, 17.794], [4.52, 6.416, 19.456], [6.852, 2.893, 17.959], [5.832, 5.488, 19.086], [3.524, 8.122, 15.785], [0.841, 1.806, 18.918], [5.25, 0.653, 19.135], [3.174, 9.689, 21.956], [2.707, 0.48, 21.253], [3.757, 0.422, 15.78], [1.97, 9.458, 22.889], [3.618, 2.675, 14.7], [4.401, 4.328, 20.917], [10.758, 8.293, 17.752], [10.524, 3.004, 18.299], [8.864, 6.772, 16.652], [6.042, 9.947, 19.583], [7.426, 3.078, 16.643], [9.145, 9.801, 16.298], [3.761, 1.13, 14.377], [2.323, 0.796, 13.827], [1.196, 6.58, 15.737], [5.65, 3.92, 18.286], [7.766, 2.946, 19.193], [5.553, 9.208, 16.95], [7.704, 5.814, 13.776], [1.811, 6.537, 19.433], [8.22, 7.214, 11.779], [6.105, 1.492, 18.116], [1.55, 8.119, 18.961], [2.953, 8.639, 18.247], [3.979, 0.312, 18.445], [9.537, 4.482, 21.1], [8.288, 6.938, 18.022], [8.574, 7.016, 13.3], [5.064, 1.495, 20.476], [8.857, 0.157, 19.027], [9.746, 6.27, 22.858], [2.901, 6.424, 15.712], [4.862, 0.789, 13.482], [8.246, 8.425, 18.446], [4.015, 9.47, 16.829]]}, "run_times": ["melt and quench of 2 cells with the learned potential PET-MAD, 64 runs (186 atoms): 2,482 to 6,458 s each on 4 vCPUs (AMD EPYC, Intel Xeon).", "r²SCAN relaxation, 127 runs (186 atoms): 178 to 1,046 s each on 16 vCPUs (AMD EPYC, Intel Xeon).", "HSE06 single point, 4 runs (186 atoms): 775 to 1,343 s each on 16 vCPUs (AMD EPYC, Intel Xeon)."]}